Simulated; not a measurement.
{"formula": "NiPtP", "space_group": "Pmn2_1", "property": "Bader charges", "method": {"name": "r²SCAN, with Bader's analysis of the density", "program": "our DFT code", "known_error": "In our tests on over 100 crystals, our DFT code's and VASP's mean charges of an element differed by 0.01 e in the median, and by about 0.3 e at most, in perchlorates, where our DFT code's match a calculation with all the electrons."}, "notes": ["A Bader charge is not an oxidation state: in a salt it's usually smaller, and in an alloy it also counts how the atoms share the space.", "Our own script averages the atoms' charges, and gives any maximum of the density on a bond between two like atoms of a non-metal or metalloid to those atoms.", "Electrons between the atoms, as in an electride, count as an atom's unless the density has a maximum there.", "The values leave out spin–orbit coupling."], "values": {"mean_charges_e": {"Ni": 0.26, "Pt": -0.19, "P": -0.07}, "mean_basin_volumes_Å3": {"Ni": 10.5, "Pt": 17.4, "P": 12.6}}, "structure": {"cell": {"a": 3.464, "b": 5.847, "c": 4.002}, "sites": [["Ni", "2a", 0, 0.0364, 0], ["Pt", "2a", 0, 0.5905, 0.2755], ["P", "2a", 0, 0.2154, 0.4832]], "relaxed_in": "r²SCAN", "starting_structure": "a calculated one from the Alexandria database"}, "ground_state": {"method": "r²SCAN", "program": "our DFT code", "energy_above_hull_meV_per_atom": 69, "magnetic_order": "none"}, "run_times": {"this_property": ["Our DFT code, r²SCAN single point with Bader charges (6 atoms, 1,080 k-points): 87 s on 4 vCPUs (Intel Xeon)."]}}